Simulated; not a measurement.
{"fragment": "AlH2Cp", "formula": "AlC5H7", "abbreviations": {"Cp": "cyclopentadienyl, C5H5"}, "face": "Al₃Sc(111)", "about": "Part of a network of reactions for the thermal atomic layer deposition of Al3Sc on itself. The slab was cut from the crystal at rev-vdW-DF2's lattice (a = 4.094 Å), and is 7.3 Å thick, with its lowest 50% of atoms held and Al and Sc outermost. In rev-vdW-DF2 it had the lowest surface energy of 9 endings of 5 low-index faces that aren't polar, each in its smallest cell, at chemical potentials midway between those of the film's equilibria with its two neighbouring solids. In rev-vdW-DF2's tests of this slab with Cl, CO and an adatom, a finer k-mesh than the energies' moved an energy of adsorption by up to 0.03 eV (2.3%), a wider cell (where the site was the same) by 0.04 eV (2.8%), and more held layers by 0.11 eV (7.6%), where the percentages are of those energies' mean size.", "method": "Plane-wave PAW DFT. rev-vdW-DF2 made the structures and vibrations, from starts that learned potentials proposed, and r²SCAN+rVV10, optB88-vdW and RPBE are single points on those structures. optB88-vdW is close kin to rev-vdW-DF2, so their agreement shows little, and RPBE has no dispersion, so it binds large fragments too weakly. A star marks what is adsorbed. Each fragment is alone in its cell on a clean face, where a film that grows is crowded and rough. Energies are electronic, with no zero-point energy unless they say so. The slab is Al48Sc16, with its lowest 32 atoms held, in a cell of 1.16 nm² by 25 Å, with a dipole correction. Its k-mesh is 2×2 shifted for structures and 3×3 shifted for energies, which are extrapolated from a Gaussian smearing of 0.2 eV. Each energy had a search for lower electronic states. rev-vdW-DF2's also tested for a magnet, and the other methods have spin only where it found one. Free molecules and solids were relaxed in rev-vdW-DF2 too, in cells and meshes of their own, and each method has one cutoff for them and the slab. Atoms count as bonded within 1.22 times the sum of their covalent radii plus 0.1 Å, and hollows of different stacking aren't told apart. Wavenumbers are with the slab held still, so by the reduced mass the stretch of a bond to one of its atoms is too low, by up to about half where that atom is much the lighter.", "search": "The learned potential PET-MAD relaxed 112 starts, which were made by docking it at random sites. It then tried 96 changes to the lowest. Another learned potential relaxed 144 more starts. DFT relaxed 5 of the proposed structures.", "known_errors": ["Against 9 binding energies of H, O and small molecules on Ru, Rh and Ir, derived from measurements, the mean absolute error was 0.33 eV (29% of the mean size) in rev-vdW-DF2, 0.49 (43%) in r²SCAN+rVV10, 0.33 (29%) in optB88-vdW and 0.29 (25%) in RPBE. In rev-vdW-DF2, all of them were too strong. RPBE's error is mostly that of NH₃ and two alkanes, which it binds too weakly or not at all. In rev-vdW-DF2, 7 differences between them of over 0.2 eV (0.61 on average) were 25% off, and 100% had the right sign. So rev-vdW-DF2 missed our pass mark (0.2 eV and 25%, with differences under 50% off and 85% right in sign). Trends between faces are barely tested. No measured case had a halogen, a precursor or a large ligand, or was on Mo or a compound.", "In all 26 whole reactions that were checked against tabulated enthalpies (of metal halides, carbonyls and RuO₄), all four methods put the way from the gaseous precursor to the film too far uphill, by a mean 1.6 to 1.9 eV a molecule (47% to 57% of the mean size). Their spread doesn't show this error, and how it's shared among the steps is unknown.", "A random 75 early fragments were searched again, about three times as hard and from another seed. In rev-vdW-DF2 that found a state over 0.1 eV lower (3% of a mean formation energy) in 6 of them, by at most 0.8 eV. The larger ones among them had had about 50 to 65 starts on PET-MAD, where later ones have 112."], "first_starts_that_became_something_else_on_PET-MAD": {"AlH(Cp)* + H*": 12, "Al(Cp)* + 2 H*": 11, "AlH(CpH)*": 1}, "adsorption_energy_eV": {"reaction": "AlH2Cp(g) → AlH2(Cp)*", "rev-vdW-DF2": -1.75, "r²SCAN+rVV10": -1.87, "optB88-vdW": -1.77, "RPBE": -0.73, "range": "1.14 eV, 75% of their mean size (0.12 eV without RPBE)", "signs": "agree"}, "formation_energy_eV": {"reaction": "Al(solid) + 5 CH4(g) → AlH2(Cp)* + 6.5 H2(g)", "rev-vdW-DF2": 4.84, "r²SCAN+rVV10": 5.54, "optB88-vdW": 4.64, "RPBE": 6.43, "range": "1.79 eV, 33% of their mean size (0.90 eV without RPBE)", "signs": "agree"}, "desorption": {"about": "Whole, by detailed balance with an ideal gas, assuming that every collision sticks with no barrier, on 15 sites a nm². It may react sooner. The adsorbate's atoms vibrate harmonically on a rigid slab, with imaginary modes and those under 50 cm⁻¹ raised to that, which understates the entropy of what is loosely bound.", "°C": [200, 300, 400], "rev-vdW-DF2_zero_point_change_on_adsorbing_eV": 0.0, "free_energy_of_adsorption_at_10_Pa_eV": {"rev-vdW-DF2": [-0.41, -0.14, 0.13], "r²SCAN+rVV10": [-0.54, -0.26, 0.01], "optB88-vdW": [-0.43, -0.16, 0.11], "RPBE": [0.6, 0.87, 1.14]}, "log10_rate_constant_per_s": {"rev-vdW-DF2": [-0.5, 2.6, 4.8], "r²SCAN+rVV10": [-1.8, 1.5, 3.9], "optB88-vdW": [-0.7, 2.5, 4.7], "RPBE": [10.3, 11.6, 12.4], "range": [12.1, 10.1, 8.5], "range_without_RPBE": [1.3, 1.1, 0.9]}}, "in_rev-vdW-DF2": {"bonded": "Al to 2 Al and 1 Sc; C to 1 Sc; H to 1 Al; H to 1 Sc", "bonds_to_the_slab_Å": {"Al1–Al(s)": [2.57, 2.76], "Al1–Sc(s)": [2.85], "C10–Sc(s)": [2.81], "H12–Al(s)": [1.82], "H13–Sc(s)": [2.16]}, "own_bonds_Å": {"Al1–C4": 2.06, "C2–C4": 1.46, "C4–C6": 1.46, "C6–C8": 1.38, "C2–C10": 1.39, "C8–C10": 1.44, "Al1–H12": 1.74, "Al1–H13": 1.67}, "bader_charge_e": "not given, as its basins were doubtful", "work_function_eV": {"clean": 4.43, "with_it": 4.12}, "d_band_centre_of_the_bonded_atoms_when_clean_eV": 1.95, "largest_move_of_a_slab_atom_Å": 0.28, "wavenumbers_cm-1": "52 60 79 113 132 170 204 228 403 455 573 585 641 705 726 757 813 815 850 868 892 962 977 1020 1054 1063 1096 1219 1237 1285 1369 1397 1469 1524 2991 3014 3109 3122 3129", "poses_and_their_eV_above_it_on_the_structures_mesh": [["Al to 2 Al and 1 Sc; C to 1 Sc; H to 1 Al; H to 1 Sc", 0.0], ["Al to 2 Al and 1 Sc; H to 1 Sc; H to 1 Al", 0.02], ["Al to 2 Al and 1 Sc; H to 1 Al; H to 1 Sc", 0.03]], "structure_Å": "Al1 0.00 0.00 1.96; C2 1.53 2.07 3.07; H3 2.56 1.74 3.02; C4 0.41 1.26 3.54; H5 0.57 0.52 4.34; C6 -0.75 2.15 3.55; H7 -1.75 1.87 3.88; C8 -0.37 3.37 3.04; H9 -1.01 4.24 2.91; C10 1.04 3.33 2.74; H11 1.66 4.19 2.45; H12 1.48 -0.90 1.79; H13 -1.24 -1.11 2.04; Sc(s) -1.53 -1.26 -0.10; Al(s) 1.42 -1.36 0.02; Al(s) -0.18 1.29 -0.25; Sc(s) 1.36 3.70 -0.02"}, "doubts": ["Some of these results are doubtful; see the notes after them."], "notes_on_the_results": {"doubts": ["In DFT 2 of its 5 starts didn't stay whole, and the lowest of those became AlH(Cp)* + H*, so this minimum may be a high and short-lived one, whose energy is no guide to how strongly the face binds it."]}, "run_times": ["a search for a fragment's poses with the learned potential PET-MAD (77 atoms): 769 s on 16 vCPUs (AMD EPYC).", "relaxations with a learned potential, and not DFT (77 atoms): 22 s on one shared H100.", "rev-vdW-DF2 relaxation of a slab, 6 runs (64 to 77 atoms): 17 to 626 s each on 16 vCPUs (AMD EPYC, Intel Xeon).", "rev-vdW-DF2 single point on a slab, with a search for lower electronic states, 4 runs (64 to 77 atoms): 14 to 197 s each on 16 vCPUs (AMD EPYC).", "r²SCAN+rVV10 single point on a slab, with a search for lower electronic states, 2 runs (64 to 77 atoms): 59 to 116 s each on 16 vCPUs (AMD EPYC).", "optB88-vdW single point on a slab, with a search for lower electronic states, 2 runs (64 to 77 atoms): 23 to 46 s each on 16 vCPUs (AMD EPYC).", "RPBE single point on a slab, with a search for lower electronic states, 2 runs (64 to 77 atoms): 12 to 30 s each on 16 vCPUs (AMD EPYC).", "rev-vdW-DF2 force constants of an adsorbate by finite differences in the DFT code, 3 runs (77 atoms): 230 to 319 s each on 16 vCPUs (AMD EPYC)."]}